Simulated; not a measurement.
{"formula": "AlAs", "space_group": "P6_3mc", "property": "point defect", "of": {"defect": "Be on Al's site"}, "method": {"name": "HSE06 supercell at one k-point, with the atoms held where r²SCAN left them after a search in PBEsol, and corrected for its size", "program": "VASP 6.6.1, with our DFT code for the band gap and the permittivities, and pydefect 0.10.1 for the correction"}, "notes": ["Charges from +1 to −1 were calculated, in a supercell of 48 atoms whose images lie 10.4 Å apart. There, at one mean-value k-point, away from Γ, VASP relaxed eight defect structures with PBEsol, and then, with r²SCAN, the best at each charge that the defect held. A relaxation stops, often at its first step in the second functional, once it is predicted to gain under 4 meV more in the first or 8 meV in the second, and that gain is counted. One that runs out of steps may have up to 50 meV left. The size correction (after Kumagai and Oba) uses a static permittivity of 10.0 to 10.7 by axis.", "Only the nearest neighbours are listed, so longer bonds may be left out.", "A shallow level's depth isn't the hybrid's own, since the model takes its mass and permittivity from the study in r²SCAN.", "The remaining notes are on the crystal's structure and ground state.", "The gap in r²SCAN is typically 20 to 30% too narrow, by our tests."], "caution": "Some of these results are doubtful; see the notes after them.", "structure": {"cell": {"a": 4.007, "c": 6.586}, "sites": [["Al", "2b", "1/3", "2/3", 0], ["As", "2b", "1/3", "2/3", 0.3744]], "relaxed_in": "r²SCAN", "starting_structure": "a calculated one from the Alexandria database"}, "values": {"host_band_gap_eV": 2.39, "stable_charges": [0, -1], "transition_levels": [{"charges": "0/-1", "above_valence_band_eV": 0.09, "below_conduction_band_eV": 2.3, "kind": "shallow acceptor"}]}, "ground_state": {"method": "r²SCAN", "program": "our DFT code", "energy_above_hull_meV_per_atom": 6, "magnetic_order": "none"}, "notes_on_the_results": {"notes": ["VASP then ran HSE06 on two of the defect's structures and on the perfect cell, with the atoms held. Those are the states that were stable in r²SCAN or might become so, and the hybrid hasn't tested any other charge. The valence-band top is the perfect cell's highest level, moved by r²SCAN's step from its k-point to the true top, and the gap of 2.4 eV is HSE06's by our DFT code.", "As the Fermi level rises through the gap, the defect's charge goes from 0 to −1. (0/−1) is shallow: no deeper state of its hole was found, and a hydrogen-like model with a calculated band mass of 0.72 free-electron masses binds it by roughly 0.094 eV. No positive state was found to be stable in the gap.", "Counting from the valence-band top, the study from r²SCAN's energies, in the same gap, has (0/−1) shallow, about 0.094 eV from the valence-band top by a hydrogen-like model.", "At a charge of −1, it has 4 As at 2.29 Å, where Al had 4 As at 2.46 Å.", "In HSE06 some of the charge is in a band at a charge of 0, so that state is left out.", "These further numbers aren't settled. A state at a charge of 0 isn't counted, since some of the charge is in a band. If it is counted, then by HSE06's own states, at 0 and −1, (0/−1) lies 0.13 eV above the valence-band top. The energy of so spread a hole depends on the cell. At its one k-point, the perfect crystal's highest filled level lies 0.26 eV below the valence-band top, and the hole gains up to 0.12 eV by exchange with itself.", "The remaining notes are on the crystal's structure and ground state.", "The crystal lies 6 meV per atom above another structure of this formula, a measured one (COD 1540257) in space group F-43m."], "on_the_method": {"known_error": "Only two deep acceptors' levels were checked, which were 0.06 and 0.13 eV deeper than measured."}}, "run_times": {"this_property": ["Our DFT code, r²SCAN single point (4 atoms, 144 k-points): 5 s on 4 vCPUs (Intel Xeon).", "Our DFT code, HSE06 single point with band energies (4 atoms, 144 k-points, bands at 1 k-point): 11 s on 16 vCPUs (Intel Xeon).", "Our DFT code, r²SCAN single point with band energies (4 atoms, 245 k-points, bands at 4 k-points): 6 s on 4 vCPUs (Intel Xeon).", "Our DFT code, r²SCAN DFPT Γ-point phonons, permittivity and Born charges with their ground state (4 atoms, 196 k-points, 600-point k-mesh for the density and further k-points of its own for the field's response): 38 s on 4 vCPUs (AMD EPYC).", "pydefect, finite-size charge corrections, 8 runs: 2 to 4 s each on 4 vCPUs, summing to 22 s.", "Its runs, timed or not, include those on the perfect crystal, and the semilocal search for the defect's structures."]}}